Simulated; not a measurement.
{"formula": "ScTiCu4ZnGa", "space_group": "P4/mmm", "property": "electric field gradients and quadrupole couplings", "method": {"name": "r²SCAN", "program": "dft", "known_error": "In our tests on 74 crystals, 83 quadrupole couplings of various elements lay typically 10% from the measured ones, and within 25% four times in five, though small ones can be far off."}, "notes": ["The gradients are for atoms at rest. Vzz is the tensor's principal value of largest size. A coupling is the size of eQVzz/h, for the isotope's tabulated quadrupole moment Q (Stone, IAEA, INDC(NDS)-0833, 2021)."], "caution": "Some of these results are doubtful; see the notes after them.", "structure": {"cell": {"a": 4.241, "c": 6.12}, "sites": [["Sc", "1a", 0, 0, 0], ["Ti", "1d", 0.5, 0.5, 0.5], ["Cu", "4i", 0, 0.5, 0.263], ["Zn", "1c", 0.5, 0.5, 0], ["Ga", "1b", 0, 0, 0.5]], "relaxed_in": "r²SCAN", "starting_structure": "a calculated one from the Open Quantum Materials Database"}, "values": {"sites": {"Sc": {"Vzz_1e21_V_per_m2": 0.7, "asymmetry": 0.0, "isotope": "45Sc", "quadrupole_coupling_size_MHz": 3.7, "highest_NQR_line_MHz": 0.793}, "Ti": {"Vzz_1e21_V_per_m2": -0.69, "asymmetry": 0.0, "isotope": "49Ti", "quadrupole_coupling_size_MHz": 4.11, "highest_NQR_line_MHz": 0.88}, "Cu": {"Vzz_1e21_V_per_m2": 0.3, "asymmetry": 0.73, "Vzz_axis": "along c", "isotope": "63Cu", "quadrupole_coupling_size_MHz": 1.61, "highest_NQR_line_MHz": 0.873}, "Zn": {"Vzz_1e21_V_per_m2": -0.73, "asymmetry": 0.0, "isotope": "67Zn", "quadrupole_coupling_size_MHz": 2.17, "highest_NQR_line_MHz": 0.65}, "Ga": {"Vzz_1e21_V_per_m2": 0.85, "asymmetry": 0.0, "isotope": "69Ga", "quadrupole_coupling_size_MHz": 3.53, "highest_NQR_line_MHz": 1.76}}}, "ground_state": {"method": "r²SCAN", "program": "dft", "energy_above_hull_meV_per_atom": 22, "magnetic_order": "none"}, "notes_on_the_results": {"notes": ["At Cu, a coarser mesh of k-points changes the gradient by 14%.", "By Löwdin's projections, Cu's d orbitals hold 9.70 electrons, and dxy + dx²−y² − (dxz + dyz)/2 − dz² is 0.00, with z along the axis of Vzz. These counts move charge from anions to cations, so they compare only between sites with like neighbours, and to about 0.03 electron. A positive imbalance makes Vzz more positive, but uneven p orbitals, which aren't counted, often outweigh it.", "At Sc, Ti, Zn and Ga, a coarser mesh of k-points may change the gradient by up to a quarter, or by 0.04 × 10²¹ V/m² where it is small."]}, "run_times": {"this_property": ["r²SCAN single point with electric field gradients (8 atoms, 3,528 k-points): 16 s on 16 vCPUs (AMD EPYC).", "r²SCAN single point with electric field gradients (8 atoms, 1,694 k-points): 30 s on 4 vCPUs (AMD EPYC).", "r²SCAN single point (8 atoms, 810 k-points): 28 s on 4 vCPUs (AMD EPYC).", "Together these used 8.1 vCPU-minutes."]}}